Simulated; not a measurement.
{"formula": "EuMgRuH6", "space_group": "F-43m", "property": "relaxed structure and formation energy", "method": {"name": "r²SCAN", "program": "dft", "known_error": "On compounds other than oxides and halides in our tests, it missed measured formation enthalpies by 0.06 eV per atom and volumes by 1.6% on average. Its competing phases and elements may have used any of our builds. Put on one zero, their energies agreed within 0.13 meV per atom in nine of ten, but about one magnetic run in fifty ended in another state."}, "notes": ["A learned potential took the relaxation's first steps, and DFT finished it. No distortion of lower symmetry was looked for, except any that an order of spins or orbitals brings, so the crystal may be unstable against one.", "The hull is built from a list of measured and predicted phases of these elements, in the same method. Most of those were relaxed by a learned potential and then loosely by DFT, which in a few left the potential's cell as it was.", "In our tests the cohesive energies of 22 transition metals missed by 0.4 eV per atom on average, and a compound carries its elements' errors in proportion.", "The formation energy leaves out zero-point energy, which matters with so much hydrogen.", "Our list of phases has no other structure of this formula, so none was compared.", "r²SCAN can make the volume of a compound of divalent Eu 5% too small.", "r²SCAN can choose the wrong magnetic order, or give one to a crystal that really has none."], "structure": {"cell": {"a": 7.071}, "sites": [["Eu", "4a", 0, 0, 0], ["Mg", "4b", 0.5, 0.5, 0.5], ["Ru", "4c", 0.25, 0.25, 0.25], ["H", "24g", 0.0093, 0.25, 0.25]], "relaxed_in": "r²SCAN", "before_relaxation": {"source": "a calculated one, made by putting other elements into a structure from the Materials Project or the Crystallography Open Database and relaxing it with the learned potential PET-OMat", "space_group": "F-43m", "cell": {"a": 7.094}, "sites": [["Eu", "4a", 0, 0, 0], ["Mg", "4b", 0.5, 0.5, 0.5], ["Ru", "4c", 0.25, 0.25, 0.25], ["H", "24g", 0.008, 0.25, 0.25]]}}, "values": {"formation_energy_eV_per_atom": -0.504, "energy_above_hull_meV_per_atom": 39, "cohesive_energy_eV_per_atom": 3.19, "band_gap_eV": 0.13, "gap_is_direct": false, "least_direct_gap_eV": 0.15, "density_g_per_cm3": 5.32, "volume_Å3_per_atom": 9.82, "magnetic_order": "ferromagnetic", "kind_of_order_is_decided_in_this_method": true, "net_moment_μB_per_formula_unit": 7.0, "dimensions_of_bonding": 3, "is_polar": false, "nearest_neighbours_Å": {"Ru–H": 1.7, "Eu–H": 2.5, "Mg–H": 2.5}, "neighbours": {"Eu": "12 H at 2.50 Å and 4 Ru at 3.06 Å [EuH₁₂ cuboctahedron]", "Mg": "12 H at 2.50 Å [MgH₁₂ cuboctahedron]", "Ru": "6 H at 1.70 Å, 4 Mg at 3.06 Å and 4 Eu at 3.06 Å [RuH₆ octahedron]", "H": "1 Ru at 1.70 Å, 2 Eu at 2.50 Å and 2 Mg at 2.50 Å"}, "shortest_distances_of_other_pairs_Å": {"Eu–Mg": 3.54}, "lowest_mixture_of_other_formulas": [{"formula": "Eu2RuH6", "space_group": "Fm-3m", "share_of_atoms": 0.5, "formation_energy_eV_per_atom": -0.682, "structure_is_from": "the Materials Project"}, {"formula": "Mg2RuH6", "space_group": "Fm-3m", "share_of_atoms": 0.5, "formation_energy_eV_per_atom": -0.403, "structure_is_from": "the Materials Project"}], "energy_above_that_mixture_meV_per_atom": 39}, "notes_on_the_results": {"notes": ["Through its 12 H, Eu shares faces with 6 Mg and 4 Ru, and corners with 12 Eu. Through its 12 H, Mg shares faces with 6 Eu and 4 Ru, and corners with 12 Mg. Through its 6 H, Ru shares faces with 4 Eu and 4 Mg.", "The formation energy is relative to distorted bcc Eu (antiferromagnetic in r²SCAN), hcp Mg, hcp Ru and H₂ molecules.", "The band gap is indirect, from L to X. Both edges of the gap belong to the majority spin. The least direct gap within one spin lies at X. r²SCAN puts europium's filled 4f states too high, so the real gap may be much wider than r²SCAN's."]}, "run_times": {"relaxation_and_ground_state": ["r²SCAN single point, 7 runs (spin-polarised): from 4 s (9 atoms, 6×6×6 k-mesh, light settings) to 16 s (9 atoms, 432 k-points) on 4 vCPUs, summing to 61 s.", "r²SCAN single point, 4 runs (spin-polarised): from 10 s (36 atoms, 64 k-points, light settings) to 32 s (36 atoms, 128 k-points) on 16 vCPUs (Intel Xeon), summing to 69 s.", "r²SCAN relaxation (9 atoms, 6×6×6 k-mesh, spin-polarised, 6 steps): 12 s on 4 vCPUs (AMD EPYC).", "r²SCAN single point with band energies, 3 runs (9 atoms, 8×8×8 k-mesh, spin-polarised): from 8 s (bands at 25 k-points) to 10 s (bands at 68 k-points) on 4 vCPUs (AMD EPYC), summing to 26 s.", "Together these used 25 vCPU-minutes."]}}